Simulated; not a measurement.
{"formula": "Cs2TiGe3O9", "space_group": "P6_3/m", "property": "infrared spectrum", "method": {"name": "r²SCAN, from the harmonic vibrations at Γ and the Born charges", "program": "dft", "known_error": "In our tests of r²SCAN on 200 measured infrared and Raman lines of 41 crystals, half of the frequencies were within 1.6% and nine in ten within 7%, soft ones worst, but no intensity was compared with a measurement."}, "notes": ["By symmetry, the optical modes are 8Ag + 6E1g + 8E2g, seen in Raman spectra alone; 6Au + 8E1u, seen in infrared spectra alone; and 6Bg + 9Bu + 7E2u, seen in neither.", "Only a few kinds of bond are examined in naming a mode's motion, so it may also stretch others.", "The lines are at their harmonic, transverse frequencies. Stability away from Γ wasn't calculated. Intensities are areas, averaged over directions and for a mole of the formula as it's written. A relative one has the largest as 100, and is null where symmetry forbids the line. Brackets give the direction of the field that is absorbed. Only the main shares of the kinetic energy are given.", "The remaining notes are on the crystal's structure and ground state.", "In a wide-gap oxide of Ti, V, Nb, Ta, Mo or W, the gap in r²SCAN is typically 0 to 15% below the measured edge of absorption, by our tests."], "caution": "Some of these results are doubtful; see the notes after them.", "values": {"infrared_active_lines": 14, "strongest_line_cm-1": 746, "its_intensity_km_per_mol": 3811, "total_intensity_km_per_mol": 14327, "highest_polar_longitudinal_frequency_cm-1": 891, "lines": [{"frequency_cm-1": 58, "symmetry": "E2u", "relative_intensity": null, "raman_active": false, "kinetic_energy": "Cs 97%"}, {"frequency_cm-1": 64, "symmetry": "Bg", "relative_intensity": null, "raman_active": false, "kinetic_energy": "Cs 97%"}, {"frequency_cm-1": 66, "symmetry": "E1g", "relative_intensity": null, "raman_active": true, "kinetic_energy": "Cs 75%, O 16%"}, {"frequency_cm-1": 68, "symmetry": "E2g", "relative_intensity": null, "raman_active": true, "kinetic_energy": "Cs 90%"}, {"frequency_cm-1": 77, "symmetry": "Ag", "relative_intensity": null, "raman_active": true, "kinetic_energy": "Cs 97%"}, {"frequency_cm-1": 79, "symmetry": "Bu", "relative_intensity": null, "raman_active": false, "kinetic_energy": "Cs 98%"}, {"frequency_cm-1": 83, "symmetry": "E1u (⊥ c)", "relative_intensity": 3, "raman_active": false, "kinetic_energy": "Cs 60%, Ge 23%"}, {"frequency_cm-1": 86, "symmetry": "Au (∥ c)", "relative_intensity": 0, "raman_active": false, "kinetic_energy": "Cs 60%, Ge 19%"}, {"frequency_cm-1": 86, "symmetry": "E1g", "relative_intensity": null, "raman_active": true, "kinetic_energy": "O 52%, Cs 25%, Ge 23%", "motion": "turns Ge₃O₉ groups"}, {"frequency_cm-1": 117, "symmetry": "Bg", "relative_intensity": null, "raman_active": false, "kinetic_energy": "O 73%, Ge 25%", "motion": "bends Ge₃O₉ groups"}, {"frequency_cm-1": 121, "symmetry": "E2g", "relative_intensity": null, "raman_active": true, "kinetic_energy": "Ge 61%, O 30%", "motion": "shifts Ge₃O₉ groups"}, {"frequency_cm-1": 125, "symmetry": "Ag", "relative_intensity": null, "raman_active": true, "kinetic_energy": "Ge 57%, O 40%", "motion": "turns Ge₃O₉ groups"}, {"frequency_cm-1": 132, "symmetry": "E2u", "relative_intensity": null, "raman_active": false, "kinetic_energy": "O 72%, Ge 22%", "motion": "turns Ge₃O₉ groups"}, {"frequency_cm-1": 136, "symmetry": "Bu", "relative_intensity": null, "raman_active": false, "kinetic_energy": "Ge 68%, O 31%", "motion": "turns Ge₃O₉ groups"}, {"frequency_cm-1": 153, "symmetry": "E2u", "relative_intensity": null, "raman_active": false, "kinetic_energy": "Ti 45%, Ge 31%, O 23%"}, {"frequency_cm-1": 163, "symmetry": "Au (∥ c)", "relative_intensity": 3, "raman_active": false, "kinetic_energy": "O 93%", "motion": "bends Ge₃O₉ groups"}, {"frequency_cm-1": 175, "symmetry": "E2u", "relative_intensity": null, "raman_active": false, "kinetic_energy": "O 94%", "motion": "bends Ge₃O₉ groups"}, {"frequency_cm-1": 176, "symmetry": "E1u (⊥ c)", "relative_intensity": 0, "raman_active": false, "kinetic_energy": "O 45%, Ge 44%", "motion": "bends Ge₃O₉ groups"}, {"frequency_cm-1": 184, "symmetry": "E1g", "relative_intensity": null, "raman_active": true, "kinetic_energy": "O 100%", "motion": "bends Ge₃O₉ groups"}, {"frequency_cm-1": 205, "symmetry": "E2g", "relative_intensity": null, "raman_active": true, "kinetic_energy": "O 51%, Ge 48%", "motion": "bends Ge₃O₉ groups"}, {"frequency_cm-1": 222, "symmetry": "Bg", "relative_intensity": null, "raman_active": false, "kinetic_energy": "O 64%, Ge 36%", "motion": "shifts Ge₃O₉ groups"}, {"frequency_cm-1": 227, "symmetry": "Ag", "relative_intensity": null, "raman_active": true, "kinetic_energy": "O 57%, Ge 43%", "motion": "bends Ge₃O₉ groups"}, {"frequency_cm-1": 238, "symmetry": "E1u (⊥ c)", "relative_intensity": 42, "raman_active": false, "kinetic_energy": "O 55%, Ge 38%", "motion": "bends Ge₃O₉ groups"}, {"frequency_cm-1": 239, "symmetry": "Au (∥ c)", "relative_intensity": 39, "raman_active": false, "kinetic_energy": "O 76%, Ti 21%", "motion": "bends Ge₃O₉ groups"}, {"frequency_cm-1": 240, "symmetry": "Bu", "relative_intensity": null, "raman_active": false, "kinetic_energy": "O 69%, Ge 29%", "motion": "bends Ge₃O₉ groups"}, {"frequency_cm-1": 258, "symmetry": "E2g", "relative_intensity": null, "raman_active": true, "kinetic_energy": "O 72%, Ge 28%", "motion": "bends Ge₃O₉ groups"}, {"frequency_cm-1": 271, "symmetry": "Bu", "relative_intensity": null, "raman_active": false, "kinetic_energy": "Ge 46%, Ti 42%"}, {"frequency_cm-1": 294, "symmetry": "E1g", "relative_intensity": null, "raman_active": true, "kinetic_energy": "O 68%, Ge 32%", "motion": "bends Ge₃O₉ groups"}, {"frequency_cm-1": 297, "symmetry": "Bg", "relative_intensity": null, "raman_active": false, "kinetic_energy": "O 95%", "motion": "bends Ge₃O₉ groups"}, {"frequency_cm-1": 302, "symmetry": "E2u", "relative_intensity": null, "raman_active": false, "kinetic_energy": "O 82%, Ti 16%", "motion": "bends Ge₃O₉ groups"}, {"frequency_cm-1": 309, "symmetry": "E1u (⊥ c)", "relative_intensity": 9, "raman_active": false, "kinetic_energy": "O 80%, Ti 18%", "motion": "bends Ge₃O₉ groups"}, {"frequency_cm-1": 331, "symmetry": "Au (∥ c)", "relative_intensity": 10, "raman_active": false, "kinetic_energy": "O 59%, Ti 38%"}, {"frequency_cm-1": 358, "symmetry": "Ag", "relative_intensity": null, "raman_active": true, "kinetic_energy": "Ge 77%, O 23%", "motion": "bends Ge₃O₉ groups"}, {"frequency_cm-1": 359, "symmetry": "E2g", "relative_intensity": null, "raman_active": true, "kinetic_energy": "O 98%", "motion": "bends Ge₃O₉ groups"}, {"frequency_cm-1": 377, "symmetry": "E1g", "relative_intensity": null, "raman_active": true, "kinetic_energy": "O 80%, Ge 20%", "motion": "bends Ge₃O₉ groups"}, {"frequency_cm-1": 381, "symmetry": "E1u (⊥ c)", "relative_intensity": 41, "raman_active": false, "kinetic_energy": "Ti 51%, O 43%", "motion": "stretches Ti–O"}, {"frequency_cm-1": 387, "symmetry": "Bu", "relative_intensity": null, "raman_active": false, "kinetic_energy": "O 93%", "motion": "bends Ge₃O₉ groups"}, {"frequency_cm-1": 416, "symmetry": "E2u", "relative_intensity": null, "raman_active": false, "kinetic_energy": "O 45%, Ti 33%, Ge 22%", "motion": "bends Ge₃O₉ groups"}, {"frequency_cm-1": 430, "symmetry": "Ag", "relative_intensity": null, "raman_active": true, "kinetic_energy": "O 97%", "motion": "bends Ge₃O₉ groups"}, {"frequency_cm-1": 435, "symmetry": "Au (∥ c)", "relative_intensity": 1, "raman_active": false, "kinetic_energy": "O 57%, Ge 23%, Ti 20%", "motion": "bends Ge₃O₉ groups"}, {"frequency_cm-1": 440, "symmetry": "Bu", "relative_intensity": null, "raman_active": false, "kinetic_energy": "Ti 47%, Ge 28%, O 25%"}, {"frequency_cm-1": 458, "symmetry": "Bg", "relative_intensity": null, "raman_active": false, "kinetic_energy": "O 79%, Ge 21%", "motion": "bends Ge₃O₉ groups"}, {"frequency_cm-1": 485, "symmetry": "Ag", "relative_intensity": null, "raman_active": true, "kinetic_energy": "O 95%", "motion": "stretches Ge–O symmetrically"}, {"frequency_cm-1": 491, "symmetry": "Bu", "relative_intensity": null, "raman_active": false, "kinetic_energy": "O 88%", "motion": "stretches Ge–O symmetrically"}, {"frequency_cm-1": 496, "symmetry": "E2g", "relative_intensity": null, "raman_active": true, "kinetic_energy": "O 59%, Ge 41%", "motion": "stretches Ge–O"}, {"frequency_cm-1": 496, "symmetry": "E1u (⊥ c)", "relative_intensity": 32, "raman_active": false, "kinetic_energy": "O 57%, Ge 42%", "motion": "stretches Ge–O"}, {"frequency_cm-1": 742, "symmetry": "Au (∥ c)", "relative_intensity": 93, "raman_active": false, "kinetic_energy": "O 79%, Ge 20%", "motion": "stretches Ge–O antisymmetrically"}, {"frequency_cm-1": 746, "symmetry": "E1u (⊥ c)", "relative_intensity": 100, "raman_active": false, "kinetic_energy": "O 88%", "motion": "stretches Ge–O"}, {"frequency_cm-1": 750, "symmetry": "E2g", "relative_intensity": null, "raman_active": true, "kinetic_energy": "O 89%", "motion": "stretches Ge–O"}, {"frequency_cm-1": 777, "symmetry": "Bu", "relative_intensity": null, "raman_active": false, "kinetic_energy": "O 92%", "motion": "stretches Ge–O antisymmetrically"}, {"frequency_cm-1": 778, "symmetry": "Ag", "relative_intensity": null, "raman_active": true, "kinetic_energy": "O 92%", "motion": "stretches Ge–O antisymmetrically"}, {"frequency_cm-1": 778, "symmetry": "E2u", "relative_intensity": null, "raman_active": false, "kinetic_energy": "O 82%, Ge 17%", "motion": "stretches Ge–O antisymmetrically"}, {"frequency_cm-1": 779, "symmetry": "E1g", "relative_intensity": null, "raman_active": true, "kinetic_energy": "O 84%, Ge 16%", "motion": "stretches Ge–O antisymmetrically"}, {"frequency_cm-1": 855, "symmetry": "Bu", "relative_intensity": null, "raman_active": false, "kinetic_energy": "O 91%", "motion": "stretches Ge–O symmetrically"}, {"frequency_cm-1": 878, "symmetry": "E2g", "relative_intensity": null, "raman_active": true, "kinetic_energy": "O 98%", "motion": "stretches Ge–O"}, {"frequency_cm-1": 883, "symmetry": "E1u (⊥ c)", "relative_intensity": 1, "raman_active": false, "kinetic_energy": "O 96%", "motion": "stretches Ge–O"}, {"frequency_cm-1": 921, "symmetry": "Ag", "relative_intensity": null, "raman_active": true, "kinetic_energy": "O 94%", "motion": "stretches Ge–O symmetrically"}, {"frequency_cm-1": 954, "symmetry": "Bg", "relative_intensity": null, "raman_active": false, "kinetic_energy": "O 86%", "motion": "stretches Ge–O antisymmetrically"}]}, "structure": {"cell": {"a": 7.219, "c": 10.425}, "sites": [["Cs", "4f", "1/3", "2/3", 0.0573], ["Ti", "2b", 0, 0, 0], ["Ge", "6h", 0.3694, 0.1398, 0.25], ["O", "6h", 0.4948, 0.4226, 0.25], ["O", "12i", 0.0339, 0.7962, 0.6077]], "relaxed_in": "r²SCAN", "starting_structure": "a measured one from the Crystallography Open Database"}, "ground_state": {"method": "r²SCAN", "program": "dft", "energy_above_hull_meV_per_atom": 0, "magnetic_order": "none"}, "notes_on_the_results": {"notes": ["The second strongest line, at 742 cm⁻¹, is 93% as strong as the strongest, so a small error could make them change places.", "The Born charges, as means over directions and each element's atoms, are 1.38 for Cs, 5.98 for Ti, 3.71 for Ge and −2.21 for O. A line's dipole needn't follow from the mean Born charges, since their principal values run from −4.12 to −1.27 for O."]}, "run_times": {"this_property": ["r²SCAN DFPT Γ-point phonons, permittivity and Born charges with their ground state (30 atoms, 48 k-points, further k-points of its own for the field's response): 90 s on 16 vCPUs (AMD EPYC)."]}}